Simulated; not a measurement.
{"material": "amorphous Ti₀.₉Hf₀.₁O₁.₄₅N₀.₃₆ on 4H-SiC", "family": "amorphous insulators on GaN and silicon carbide", "design": {"channel": "4H-SiC", "host": "Ti", "guest": "Hf", "share": 0.1, "nitrogen": 0.2}, "what": "one cell of amorphous Ti₀.₉Hf₀.₁O₁.₄₅N₀.₃₆", "formula": "Hf4Ti34N14O55", "method": "Quenched from the melt with the learned potential PET-MAD, which also gave the vibrations, and relaxed with its cell in r²SCAN (our DFT code). The gap with vibrations is from one snapshot, so its difference from the gap at rest is noisy. A gap is at Γ. It passes over one filled level for every 20 anions, and up to as many empty ones that are spread over fewer than ten atoms. The optical permittivity is from r²SCAN in VASP.", "check_against_measurements": {"summary": "Barriers for holes were compared with 18 photoemission values from three groups, mostly of simple oxides on GaN. A change of insulator within one group's values was 0.63 eV off, against 1.03 eV for predicting no change, but among the metal oxides alone it was hardly better than predicting no change. Barriers for electrons failed the same check (1.6 eV off, no better than no change), and oxynitrides, the interface's own dipole and the other properties are unchecked.", "properties": {"barrier for holes": {"bar": "missed, with an error in a change of 0.63 eV, where 0.5 was allowed and predicting no change gives 1.03", "least_change_taken_as_resolved": "0.65 eV"}}, "failed": {"barrier for electrons": "an error in a change of 1.63 eV, against a bar of 0.50 and 1.60 for predicting no change"}}, "known_limit": "Against 12 measured cases on GaN and SiC, ten of this method's conduction edges were within about 0.8 eV, as often high as low. MgO's was about 3 eV too low, and that of an oxide of Al and Ti 1.5 eV too high. So a change in the barrier for electrons between insulators was no better than predicting none.", "caveats": ["By our own rule, a cell is partly crystallised if its cations' strongest Bragg peak is over half a perfect crystal's. Glassy ones have 0.15 to 0.4 of it, and some lie between.", "The hybrid's gaps of these glasses can miss those of real films by about 2 eV either way. Silica's is 9.9 eV against a measured 8.9 (Afanas'ev and Stesmans, 2000), and MgO's barriers on GaN are 2.3 eV for holes and 0.1 for electrons, against a measured 1.2 and 2.8 (Supardan and colleagues, 2019)."], "quench_ps": 13.8, "partly_crystallised": false, "gap_ev": {"r2scan": 2.526, "hse06": 3.491, "dielectric_dependent_pbe0": 3.574, "dielectric_dependent_pbe0_with_vibrations": 3.465}, "cations": {"Hf": {"anions_around": 6.25, "median_bond_angstrom": 2.152}, "Ti": {"anions_around": 5.471, "median_bond_angstrom": 1.942}}, "largest_force_left_ev_angstrom": 0.027, "structure_from_learned_potential": {"lattice_angstrom": [[10.881, 0.0, 0.0], [0.0, 10.881, 0.0], [0.0, 0.0, 10.881]], "sites_fractional": [["O", 0.1466, 0.8787, 0.0071], ["Ti", 0.2958, 0.8492, 0.9241], ["O", 0.1035, 0.7226, 0.338], ["O", 0.8953, 0.9638, 0.9756], ["Ti", 0.6636, 0.5466, 0.8621], ["Ti", 0.8203, 0.3287, 0.0258], ["Ti", 0.8675, 0.4617, 0.6071], ["Ti", 0.8708, 0.1747, 0.5894], ["Ti", 0.2043, 0.4295, 0.6418], ["Ti", 0.2594, 0.2174, 0.971], ["N", 0.5806, 0.0738, 0.113], ["O", 0.7851, 0.1293, 0.4261], ["O", 0.095, 0.1779, 0.9291], ["O", 0.1966, 0.3944, 0.4571], ["O", 0.5419, 0.676, 0.3847], ["O", 0.7556, 0.6768, 0.2903], ["O", 0.1514, 0.4773, 0.2102], ["Ti", 0.7621, 0.6912, 0.1094], ["O", 0.2464, 0.1767, 0.3795], ["O", 0.3381, 0.9649, 0.2456], ["O", 0.9339, 0.7674, 0.1613], ["O", 0.4968, 0.9996, 0.7167], ["O", 0.0111, 0.2489, 0.2876], ["Ti", 0.4148, 0.1418, 0.6816], ["O", 0.5393, 0.213, 0.7959], ["N", 0.9714, 0.0897, 0.7235], ["O", 0.8095, 0.5948, 0.7501], ["O", 0.7477, 0.5766, 0.5299], ["O", 0.5929, 0.9535, 0.324], ["N", 0.6856, 0.39, 0.9458], ["O", 0.5891, 0.7331, 0.8175], ["O", 0.8383, 0.2032, 0.9114], ["Ti", 0.9023, 0.3939, 0.3125], ["Ti", 0.9685, 0.591, 0.8587], ["Ti", 0.8264, 0.0146, 0.804], ["O", 0.9186, 0.4231, 0.14], ["O", 0.9472, 0.3345, 0.4933], ["N", 0.5013, 0.2613, 0.2853], ["O", 0.3294, 0.5938, 0.3261], ["Ti", 0.6427, 0.5186, 0.4066], ["O", 0.231, 0.1579, 0.1257], ["Ti", 0.15, 0.5544, 0.3547], ["O", 0.8494, 0.6329, 0.9687], ["O", 0.2123, 0.6141, 0.5377], ["N", 0.6455, 0.4299, 0.7109], ["O", 0.4561, 0.6306, 0.628], ["O", 0.4811, 0.161, 0.5262], ["Ti", 0.7885, 0.7346, 0.6351], ["Hf", 0.488, 0.8249, 0.676], ["N", 0.2274, 0.3864, 0.9716], ["Ti", 0.2113, 0.0664, 0.2534], ["Ti", 0.5402, 0.7543, 0.9823], ["Ti", 0.4554, 0.6008, 0.2101], ["N", 0.6767, 0.8377, 0.0803], ["O", 0.249, 0.5356, 0.7679], ["Ti", 0.9399, 0.7141, 0.3443], ["Ti", 0.3216, 0.5278, 0.9188], ["O", 0.6719, 0.0283, 0.899], ["Ti", 0.6961, 0.2827, 0.788], ["O", 0.4393, 0.2384, 0.0134], ["O", 0.1147, 0.3024, 0.6987], ["Ti", 0.4807, 0.4634, 0.6746], ["Ti", 0.0845, 0.7078, 0.6223], ["O", 0.0518, 0.9895, 0.2331], ["N", 0.8564, 0.3152, 0.6966], ["O", 0.5859, 0.4954, 0.2414], ["Ti", 0.1078, 0.0264, 0.6228], ["Ti", 0.6637, 0.8113, 0.3895], ["O", 0.2551, 0.0939, 0.63], ["O", 0.1266, 0.8645, 0.5941], ["Hf", 0.5415, 0.3483, 0.1222], ["O", 0.4679, 0.7618, 0.1676], ["N", 0.6564, 0.8129, 0.5575], ["O", 0.8245, 0.8654, 0.7387], ["Ti", 0.5023, 0.0904, 0.9352], ["Ti", 0.3813, 0.6702, 0.4806], ["Ti", 0.0021, 0.252, 0.8175], ["Hf", 0.3948, 0.2914, 0.4404], ["Ti", 0.9051, 0.0306, 0.3465], ["Ti", 0.089, 0.2487, 0.4297], ["O", 0.5087, 0.4463, 0.4816], ["O", 0.7211, 0.2742, 0.1576], ["N", 0.02, 0.0923, 0.4843], ["O", 0.0155, 0.5229, 0.6622], ["Ti", 0.0882, 0.4509, 0.0539], ["O", 0.4085, 0.487, 0.0956], ["N", 0.9672, 0.5412, 0.3688], ["Ti", 0.0073, 0.9005, 0.0869], ["N", 0.4393, 0.9251, 0.9904], ["N", 0.6225, 0.6141, 0.0327], ["O", 0.7412, 0.1152, 0.6862], ["O", 0.8454, 0.8785, 0.3786], ["Hf", 0.6472, 0.1433, 0.288], ["O", 0.0415, 0.7228, 0.782], ["O", 0.4764, 0.5035, 0.8496], ["O", 0.0996, 0.5957, 0.9797], ["O", 0.9665, 0.4088, 0.9121], ["Ti", 0.4845, 0.9336, 0.1702], ["O", 0.388, 0.8248, 0.5134], ["O", 0.3205, 0.8312, 0.7662], ["Ti", 0.7322, 0.9959, 0.0579], ["O", 0.814, 0.0555, 0.2023], ["O", 0.7479, 0.3884, 0.3757], ["O", 0.9323, 0.7288, 0.5382], ["O", 0.3566, 0.6947, 0.9672], ["O", 0.3359, 0.1094, 0.8594], ["N", 0.3586, 0.3426, 0.6402]]}, "structure_after_r2scan": {"lattice_angstrom": [[10.715, 0.057, 0.165], [0.057, 11.155, -0.09], [0.165, -0.09, 10.855]], "sites_fractional": [["O", 0.1477, 0.8782, 0.0169], ["Ti", 0.2974, 0.8414, 0.9321], ["O", 0.1073, 0.7231, 0.3436], ["O", 0.8988, 0.9705, 0.9759], ["Ti", 0.6478, 0.5314, 0.8605], ["Ti", 0.8171, 0.3234, 0.0267], ["Ti", 0.8465, 0.461, 0.6296], ["Ti", 0.867, 0.1691, 0.592], ["Ti", 0.2001, 0.4373, 0.6365], ["Ti", 0.262, 0.2128, 0.9703], ["N", 0.5736, 0.0652, 0.1202], ["O", 0.78, 0.1325, 0.4292], ["O", 0.0976, 0.1843, 0.9236], ["O", 0.1949, 0.4021, 0.4527], ["O", 0.5412, 0.6764, 0.3838], ["O", 0.7554, 0.6817, 0.2919], ["O", 0.1527, 0.4731, 0.2068], ["Ti", 0.7722, 0.6956, 0.1088], ["O", 0.2467, 0.1838, 0.3867], ["O", 0.3282, 0.9689, 0.2519], ["O", 0.9362, 0.7806, 0.171], ["O", 0.5014, 0.9913, 0.6991], ["O", 0.0218, 0.2562, 0.292], ["Ti", 0.4244, 0.1296, 0.6773], ["O", 0.54, 0.2053, 0.7935], ["N", 0.9755, 0.09, 0.7229], ["O", 0.8029, 0.592, 0.7679], ["O", 0.7441, 0.569, 0.5347], ["O", 0.5861, 0.9502, 0.3274], ["N", 0.6797, 0.3865, 0.9477], ["O", 0.5889, 0.7377, 0.8095], ["O", 0.8385, 0.2052, 0.9081], ["Ti", 0.9083, 0.3977, 0.3137], ["Ti", 0.9783, 0.5882, 0.8567], ["Ti", 0.833, 0.0125, 0.8064], ["O", 0.9213, 0.4085, 0.1362], ["O", 0.9377, 0.3461, 0.4925], ["N", 0.4984, 0.2636, 0.2822], ["O", 0.3299, 0.5953, 0.3212], ["Ti", 0.6471, 0.5267, 0.3991], ["O", 0.2276, 0.1586, 0.1262], ["Ti", 0.1493, 0.5541, 0.3502], ["O", 0.8842, 0.6423, 0.9842], ["O", 0.2064, 0.6138, 0.5383], ["N", 0.6537, 0.4204, 0.706], ["O", 0.4529, 0.6294, 0.6236], ["O", 0.4881, 0.1677, 0.52], ["Ti", 0.7781, 0.7335, 0.6477], ["Hf", 0.4793, 0.8178, 0.676], ["N", 0.2357, 0.3806, 0.9689], ["Ti", 0.206, 0.0782, 0.26], ["Ti", 0.5514, 0.7573, 0.9788], ["Ti", 0.4565, 0.6021, 0.2005], ["N", 0.6858, 0.8374, 0.0738], ["O", 0.2432, 0.5358, 0.7667], ["Ti", 0.9419, 0.7184, 0.3498], ["Ti", 0.308, 0.5301, 0.9194], ["O", 0.6738, 0.0331, 0.9037], ["Ti", 0.6957, 0.2745, 0.7915], ["O", 0.4428, 0.2335, 0.0174], ["O", 0.1127, 0.3031, 0.6813], ["Ti", 0.4849, 0.4644, 0.6616], ["Ti", 0.0785, 0.7119, 0.6218], ["O", 0.0497, 0.9985, 0.2372], ["N", 0.856, 0.3057, 0.6981], ["O", 0.5842, 0.4973, 0.234], ["Ti", 0.1097, 0.0267, 0.6164], ["Ti", 0.661, 0.8125, 0.3899], ["O", 0.2595, 0.0913, 0.6319], ["O", 0.1178, 0.8658, 0.594], ["Hf", 0.5394, 0.3492, 0.1212], ["O", 0.4705, 0.7621, 0.1664], ["N", 0.6563, 0.8067, 0.5589], ["O", 0.8255, 0.8653, 0.7423], ["Ti", 0.5037, 0.0855, 0.9429], ["Ti", 0.3783, 0.6691, 0.4776], ["Ti", 0.0072, 0.2552, 0.8096], ["Hf", 0.394, 0.2941, 0.4397], ["Ti", 0.9015, 0.0292, 0.3534], ["Ti", 0.0838, 0.259, 0.4394], ["O", 0.5134, 0.449, 0.4749], ["O", 0.7152, 0.2608, 0.1503], ["N", 0.0195, 0.0966, 0.4822], ["O", 0.0048, 0.5238, 0.6691], ["Ti", 0.0918, 0.4436, 0.0504], ["O", 0.4109, 0.49, 0.0867], ["N", 0.9657, 0.549, 0.3583], ["Ti", 0.0047, 0.9087, 0.0937], ["N", 0.4401, 0.9228, 0.9918], ["N", 0.6359, 0.6196, 0.0254], ["O", 0.7425, 0.1069, 0.6891], ["O", 0.8433, 0.8816, 0.3865], ["Hf", 0.6382, 0.1402, 0.2928], ["O", 0.0472, 0.7211, 0.7856], ["O", 0.4743, 0.5093, 0.8383], ["O", 0.126, 0.5832, 0.9768], ["O", 0.9715, 0.41, 0.9061], ["Ti", 0.4763, 0.929, 0.176], ["O", 0.3819, 0.8199, 0.5132], ["O", 0.3141, 0.8334, 0.7705], ["Ti", 0.731, 0.9955, 0.063], ["O", 0.8107, 0.0498, 0.2073], ["O", 0.7467, 0.3949, 0.3569], ["O", 0.9235, 0.7269, 0.5439], ["O", 0.3644, 0.6944, 0.9672], ["O", 0.3424, 0.1055, 0.8606], ["N", 0.3581, 0.3551, 0.635]]}, "run_times": ["r²SCAN and HSE06 on the channel's crystal in our DFT code (8 atoms): 8 s on 16 vCPUs (Intel Xeon).", "melt, quench and vibrations of the glass with PET-MAD, 6 runs (107 atoms): 1,695 to 2,465 s each on 4 vCPUs (AMD EPYC).", "r²SCAN relaxation of the glass in our DFT code, 6 runs (107 atoms): 314 to 590 s each on 16 vCPUs (Intel Xeon).", "levels of the glass in our DFT code, once with HSE06 and twice with dielectric-dependent PBE0, 6 runs (107 atoms): 467 to 957 s each on 16 vCPUs (Intel Xeon).", "melt and quench of the insulator on the channel with PET-MAD, 10 runs (286 atoms): 889 to 2,749 s each on 16 vCPUs (AMD EPYC, Intel Xeon).", "r²SCAN relaxation of the stack in our DFT code, 10 runs (382 atoms): 226 to 854 s each on 16 vCPUs (Intel Xeon)."]}